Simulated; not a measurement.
{"formula": "AgMg2AlTe4", "space_group": "I-42m", "property": "point defect", "of": {"defect": "Mg on Al's site"}, "method": {"name": "r²SCAN+rVV10 supercell at one k-point, searched from several starting structures in PBEsol, corrected for its size, and set against HSE06's band edges", "program": "VASP 6.6.1, with our DFT code for the band edges and the permittivity, and pydefect 0.10.1 for the correction", "known_error": "This sort of defect wasn't checked systematically, but donors' levels deeper than 0.1 eV were 0.4 eV from measured ones on average, and anion vacancies' 0.6 eV; formation energies were 0.5 eV off for Schottky and Frenkel pairs, nearly all in halides, and a like calculation of neutral oxygen vacancies was 0.8 eV off."}, "notes": ["Charges from +1 to −1 were calculated, in a supercell of 48 atoms whose images lie 11.9 Å apart. There, at one mean-value k-point, away from Γ, VASP relaxed nine defect structures with PBEsol, and then, with r²SCAN+rVV10, the best at each charge that the defect held. A relaxation stops, often at its first step in the second functional, once it is predicted to gain under 4 meV more in the first or 8 meV in the second, and that gain is counted. One that runs out of steps may have up to 50 meV left. The size correction (after Kumagai and Oba) uses a static permittivity of 8.0 to 8.1 by axis.", "The remaining notes are on the crystal's structure and ground state.", "r²SCAN+rVV10 puts Cu's and Ag's filled d levels too high, so such a compound's gap is typically 0.6 to 1.1 eV too narrow, and can close.", "With spin–orbit coupling a gap in r²SCAN+rVV10 is usually too narrow, so it needn't be nearer the real one than the gap without."], "caution": "Some of these results are doubtful; see the notes after them.", "structure": {"cell": {"a": 6.402, "c": 12.414}, "sites": [["Ag", "2a", 0, 0, 0], ["Mg", "4d", 0, 0.5, 0.25], ["Al", "2b", 0, 0, 0.5], ["Te", "8i", 0.2378, 0.2378, 0.3794]], "relaxed_in": "r²SCAN+rVV10", "starting_structure": "a calculated one from the Alexandria database"}, "values": {"host_band_gap_eV": 2.68, "stable_charges": [0, -1], "transition_levels": [{"charges": "0/-1", "above_valence_band_eV": 0.17, "below_conduction_band_eV": 2.51, "kind": "probably a shallow acceptor"}], "formation_energy_with_fermi_level_at_valence_band_top_eV": {"0": 1.29, "-1": 1.46}, "formation_energy_with_fermi_level_in_mid_gap_eV": 0.12, "growth_for_these_energies": {"favours_the_defect": "most", "chemical_potentials_from_elements_at_0_K_eV": {"Mg": -1.97, "Al": -1.34}, "in_equilibrium_with": ["the phases into which the crystal would decompose, in its place", "solid MgTe from the Materials Project", "solid AgAlTe₂ from the Materials Project", "solid Ag₂Te from the Materials Project", "solid MgTe₂ from the Materials Project"]}, "opposite_growth": {"chemical_potentials_from_elements_at_0_K_eV": {"Mg": -1.64, "Al": -0.75}, "in_equilibrium_with": ["the phases into which the crystal would decompose, in its place", "elemental Ag", "solid MgTe from the Materials Project", "solid AgAlTe₂ from the Materials Project", "solid MgAl₂Te₄ (structure by analogy)"], "adds_to_formation_energy_eV": 0.26}, "unpaired_electrons": {"0": 1, "-1": 0}}, "ground_state": {"method": "r²SCAN+rVV10", "program": "our DFT code", "energy_above_hull_meV_per_atom": 6, "magnetic_order": "none"}, "notes_on_the_results": {"notes": ["Aligned by the mean electrostatic potential, HSE06's valence-band top lies 0.31 eV below r²SCAN+rVV10's, and its conduction-band bottom 0.07 eV above r²SCAN+rVV10's, whose gap is 2.30 eV with the supercell's settings. These values leave out spin–orbit coupling, which narrows the ground state's gap by 0.19 eV. Unless it is said below, a deep level stays put while those edges move, so its depth changes by that edge's shift.", "At a charge of 0 the hole has a wide orbital made of the band's own states, so that hole's energy is counted from the valence-band top, and moves with it from r²SCAN to HSE06.", "At a charge of −1, it has 4 Te at 2.74 Å, where Al had 4 Te at 2.62 Å. At a charge of 0, with one unpaired electron and 48% of the atoms' spin on four Te and two Ag, it has 4 Te at 2.74 to 2.78 Å, where Al had 4 Te at 2.62 Å.", "These energies put the crystal 6 meV per atom above its competing phases of other formulas, which is within the functional's error, so it is taken as level with them, which narrows the chemical potentials' range or fixes them.", "The following capture's numbers are only for information, and aren't settled, since a carrier has a wide orbital, which so small a cell confines. At a charge of 0 the defect can capture an electron from the conduction-band bottom, which frees 2.51 eV. The atoms then move, by 1.3 amu^½ Å in mass-weighted distance, and give 0.08 eV to phonons, so the emission peaks at 2.43 eV. Of that relaxation, 0.05 eV is the correction for the cell's size, mostly for the ions' polarisation beyond it. The motion and its forces are only those within the cell. They relax too little within the cell for the phonons' energy to be told from noise, but by a classical estimate the band is 0.15 eV wide at half its height at 300 K. As it came, that energy is 26 meV, for a Huang–Rhys factor of 3.1, which is only for information. The two states' parabolas cross 18.0 eV up, which is the classical barrier to capture without light. Any error in HSE06's gap passes into these energies.", "These further numbers aren't settled. At a charge of 0 the search for a trapped hole found one that is bound by 0.48 eV, but only 24% of it lies on its leading atom. The distortion that traps the hole costs 0.16 eV, so that its light would peak at 2.03 eV.", "With the Fermi level at the valence-band top, the formation energy is 1.48 eV at a charge of +1. By these runs that charge is never stable, and in a larger cell the defect may not keep it.", "With the Fermi level less than 1.22 eV below the conduction-band bottom its energy is below zero, so it would form until it had pushed the Fermi level back.", "The level (0/−1) is probably shallow, since nearly all of its depth is the correction for the cell's size. Only the nearest neighbours are listed, so longer bonds may be left out. HSE06 often makes so wide a gap too narrow, by a few tenths of an eV or, in the widest, by over 2 eV, so levels may lie further from one edge or both than is given, and one just inside the true gap may be missed. The edges' error also passes into the formation energies of charged states, and of those with a shallow or localised carrier."]}, "run_times": {"this_property": ["Our DFT code, r²SCAN single point, 2 runs (8 atoms): 10 s (36 k-points) and 26 s (147 k-points) on 4 vCPUs.", "Our DFT code, r²SCAN single point with band energies, 3 runs (8 atoms): from 5 s (75 k-points, bands at 4 k-points) to 17 s (36 k-points, bands at 39 k-points) on 4 vCPUs (Intel Xeon 6975P-C), summing to 30 s.", "Our DFT code, HSE06 single point with band energies (8 atoms, 75 k-points, bands at 3 k-points): 78 s on 16 vCPUs (AMD EPYC).", "Our DFT code, r²SCAN DFPT Γ-point phonons, permittivity and Born charges with their ground state (8 atoms, 75 k-points, 7×7×7 k-mesh for the density and further k-points of its own for the field's response): 43 s on 16 vCPUs (AMD EPYC).", "pydefect, finite-size charge corrections, 15 runs: 2 to 4 s each on 4 vCPUs, summing to 39 s.", "Its runs, timed or not, include those on the perfect crystal, and any on an element, but not those behind its hull of competing phases."]}}